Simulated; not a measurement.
{"formula": "La3CuCo2O9", "space_group": "P-3c1", "property": "refractive index and optical absorption", "method": {"name": "r²SCAN+U by independent particles, moved to HSE06's gap, without excitons, local fields, phonons or spin–orbit coupling", "program": "dft", "known_error": "We have no test on magnets, and in our tests on 54 other crystals with direct gaps over 1.2 eV, it missed the refractive index measured below the gap by 3% on average."}, "notes": ["In a magnet one shift for all transitions is crude, and those within an ion's own shell, which colour many such crystals, are missing. Its magnetic order, with its orbitals, has less symmetry than the given structure, and so adds to any difference between polarisations. Domains, or warmth, would average that part out. r²SCAN+U misplaces the f levels of La, so the transitions from or to them are unreliable.", "HSE06 can hold up moments and open a false gap in a compound that is really a metal, as many with one d electron or a mixed valence are.", "The onsets share the error of HSE06's gap. In our tests on 44 magnetic insulators of 3d metals, HSE06 missed the measured gap, mostly an edge of absorption, by 0.7 eV on average, and was usually too wide.", "Coordinates of k are in the reciprocal axes of the conventional cell.", "The remaining notes are on the crystal's structure and ground state.", "r²SCAN binds monovalent Cu in oxides too weakly against divalent Cu and the metal, by about 0.1 eV for each Cu atom in our test against measurement. So it makes Cu₂O unstable against CuO and Cu, though the real one is stable.", "r²SCAN+U can choose the wrong magnetic order, or give one to a crystal that really has none."], "caution": "Some of these results are doubtful; see the notes after them.", "structure": {"cell": {"a": 5.502, "c": 13.212}, "sites": [["La", "2a", 0, 0, 0.25], ["La", "4d", "1/3", "2/3", 0.0822], ["Cu", "2b", 0, 0, 0], ["Co", "4d", "1/3", "2/3", 0.333], ["O", "6f", 0.4422, 0, 0.25], ["O", "12g", 0.1125, 0.3375, 0.9161]], "relaxed_in": "r²SCAN+U (U = 2.3 eV on Co)", "starting_structure": "a calculated one from the Materials Project"}, "values": {"refractive_index_at_long_wavelengths": 3.43, "electronic_permittivity": 11.7, "refractive_index_at_589_nm": 2.72, "refractive_index_at_589_nm_by_polarisation": {"across c": 2.28, "along c": 3.5}, "birefringence_at_long_wavelengths": 0.202, "birefringence_at_589_nm": 1.216, "abbe_number": null, "onset_of_direct_absorption_at_1_per_μm_eV": 1.41, "onset_above_band_gap_eV": 0.17, "onset_of_direct_absorption_at_10_per_μm_eV": 1.42, "direct_absorption_at_589_nm_per_μm": 61, "efficiency_of_an_ideal_solar_cell_0.5_μm_thick_by_direct_absorption_percent": 28.1}, "ground_state": {"method": "r²SCAN+U", "program": "dft", "energy_above_hull_meV_per_atom": 16, "magnetic_order": "antiferromagnetic"}, "notes_on_the_results": {"notes": ["Those differ slightly, which adds to the error of any difference between the runs, and can by itself fail a check.", "Every transition is moved up by 0.67 eV, which makes the least direct gap 1.41 eV, as in HSE06. The band gap in HSE06 is 1.24 eV, and without phonons nothing is absorbed between the two.", "The transition across r²SCAN+U's least direct gap, at a point near k = (0.33, 0.33, 0.42), is forbidden or nearly so: its Kane energy 2|p|²/m is under 0.01 eV. No transition at that point up to 3.0 eV higher has a mean Kane energy of 1 eV. But absorption is strong just above that gap, so the transition across the least direct gap doesn't describe the edge.", "Up to 8 eV, the mean ε₂, smoothed by 0.1 eV, has peaks of 24 at 1.7 eV and 4.3 at 7.0 eV.", "Light of 589 nm lies above the direct gap, so the index there is the real part of a complex one, which we haven't tested and which can change fast with the wavelength. The mean index doesn't rise from 656 nm to 486, where it is 2.71 and 1.86, so it has no Abbe number.", "Sunlight (AM1.5G) offers 38.0 mA/cm² above the band gap of 1.24 eV, of which a film 500 nm thick on a mirror, with no reflection at its front, absorbs 32.4 by direct transitions. With only the radiative loss of a perfect absorber with that gap, a film's efficiency would be 28.1%.", "The remaining notes are on the crystal's structure and ground state.", "In its magnetic order, a distortion shifts atoms by up to 0.05 Å, which is averaged out in the structure that is given.", "The crystal has moments on Cu, which has no U, and in our tests on such compounds the gap in r²SCAN+U was typically a third of HSE06's."]}, "run_times": {"this_property": ["HSE06 single point with band energies (30 atoms, 36 k-points, bands at 8 k-points, spin-polarised): 25 min on 16 vCPUs (AMD EPYC).", "PBEsol+U single point, 6 runs (30 atoms, 9 k-points, spin-polarised): 18 to 83 s each on 4 vCPUs (AMD EPYC), summing to 5.3 min.", "PBEsol+U search for the lowest filling of the orbitals (30 atoms, 9 k-points, spin-polarised, light settings): 4.0 min on 4 vCPUs (AMD EPYC).", "HSE06 single point with band energies (30 atoms, 36 k-points, bands at 8 k-points, spin-polarised): 4.2 min on 16 vCPUs (AMD EPYC).", "r²SCAN+U single point with independent-particle optics (30 atoms, 144 k-points, 312 bands, k·p interpolation between the k-points, spin-polarised): 2.6 min on 16 vCPUs (AMD EPYC).", "r²SCAN+U single point with independent-particle optics (30 atoms, 144 k-points, 1 k-point for the optics, 130 empty bands, spin-polarised): 2.9 min on 16 vCPUs (AMD EPYC).", "Together these used 10 vCPU-hours."]}}